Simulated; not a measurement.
{"formula": "Li2SrZnF6", "space_group": "R3", "property": "band gap", "method": {"name": "HSE06, without phonons or spin–orbit coupling, but for the values that name the coupling", "program": "dft"}, "notes": ["HSE06's band edges were sought on its k-mesh, at points where the ground state's bands lie at or near their edges, and where its own levels pointed to a narrower gap. So a place that symmetry doesn't fix is usually taken from those bands, and is only rough.", "Coordinates of k are in the reciprocal axes of the conventional cell."], "structure": {"cell": {"a": 5.29, "c": 13.997}, "sites": [["Li", "3a", 0, 0, 0], ["Li", "3a", 0, 0, 0.4933], ["Sr", "3a", 0, 0, 0.2269], ["Zn", "3a", 0, 0, 0.7018], ["F", "9b", 0.0011, 0.3525, 0.7582], ["F", "9b", 0.0152, 0.5717, 0.2645]], "relaxed_in": "r²SCAN", "starting_structure": "a calculated one from the Alexandria database"}, "values": {"band_gap_eV": 7.86, "gap_type": "indirect", "valence_top_at": "near k = (0, 0, 0.61)", "conduction_bottom_at": "Γ", "least_direct_gap_eV": 7.92, "least_direct_gap_at": "Γ", "band_gap_with_spin_orbit_eV": 7.85}, "ground_state": {"method": "r²SCAN", "program": "dft", "energy_above_hull_meV_per_atom": 61, "band_gap_eV": 6.2, "magnetic_order": "none"}, "notes_on_the_results": {"notes": ["At their nearest, the two edges' k-points lie 0.27 Å⁻¹ apart.", "The gap with spin–orbit coupling is HSE06's, less the 0.01 eV that the coupling takes from the gap in r²SCAN on this structure."], "on_the_method": {"known_error": "In our tests on 19 halides to which it gave over 6 eV, HSE06 was 2 eV narrower than the measured gap on average."}}, "run_times": {"this_property": ["HSE06 single point with band energies (10 atoms, 4×4×4 k-mesh, bands at 1 k-point): 12 s on 16 vCPUs (Intel Xeon).", "r²SCAN+SOC single point with band energies (10 atoms, 98 k-points, with a search for the band edges over many further k-points): 29 s on 16 vCPUs (Intel Xeon).", "Together these used 11 vCPU-minutes.", "Of these, the runs added for a study of the band edges with spin–orbit coupling (methods run: r²SCAN+SOC) used 7.7 vCPU-minutes.", "A calculation may also rest on runs that weren't added for it."]}}